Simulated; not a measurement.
{"formula": "CrRh2Cu", "space_group": "P4/mmm", "property": "electric field gradients and quadrupole couplings", "method": {"name": "r²SCAN", "program": "dft", "known_error": "In our tests on 74 crystals, none a known magnet or with a U, 83 quadrupole couplings lay typically 10% from the measured ones, but small ones can be far off, and in four salts with nearly degenerate d orbitals Fe's Mössbauer splittings were mostly 1.6 to 3 times too large."}, "notes": ["The gradients are for atoms at rest. Vzz is the tensor's principal value of largest size. A coupling is the size of eQVzz/h, for the isotope's tabulated quadrupole moment Q (Stone, IAEA, INDC(NDS)-0833, 2021).", "The remaining notes are on the crystal's structure and ground state.", "r²SCAN puts the magnetic metals Cr, Fe and Co too low in energy beside many of their compounds, so one that has been made can seem unstable, most of all where that element is among its competing phases.", "r²SCAN can give a metal moments that are too large, or that the real one lacks, and can choose the wrong order."], "caution": "Some of these results are doubtful; see the notes after them.", "structure": {"cell": {"a": 2.708, "c": 7.138}, "sites": [["Cr", "1a", 0, 0, 0], ["Rh", "2h", 0.5, 0.5, 0.2484], ["Cu", "1b", 0, 0, 0.5]], "relaxed_in": "r²SCAN", "starting_structure": "a calculated one from the Alexandria database"}, "values": {"sites": {"Cr": {"Vzz_1e21_V_per_m2": -1.62, "asymmetry": 0.0, "isotope": "53Cr", "quadrupole_coupling_size_MHz": 5.89, "highest_NQR_line_MHz": 2.95}, "Rh": {"Vzz_1e21_V_per_m2": 3.65, "asymmetry": 0.0}, "Cu": {"Vzz_1e21_V_per_m2": -0.54, "asymmetry": 0.0, "Vzz_axis": "along c", "isotope": "63Cu", "quadrupole_coupling_size_MHz": 2.9, "highest_NQR_line_MHz": 1.45}}}, "ground_state": {"method": "r²SCAN", "program": "dft", "energy_above_hull_meV_per_atom": 56, "magnetic_order": "antiferromagnetic"}, "notes_on_the_results": {"notes": ["At Cu, a coarser mesh of k-points changes the gradient by 11%.", "By Löwdin's projections, Cu's d orbitals hold 9.71 electrons, and dxy + dx²−y² − (dxz + dyz)/2 − dz² is +0.01, with z along the axis of Vzz. These counts move charge from anions to cations, so they compare only between sites with like neighbours, and to about 0.03 electron. A positive imbalance makes Vzz more positive, but uneven p orbitals, which aren't counted, often outweigh it.", "At Cr and Rh, a coarser mesh of k-points may change the gradient by up to a quarter, or by 0.04 × 10²¹ V/m² where it is small.", "The gradients are those of the magnetic state, whose order, uneven filling of the orbitals or slight distortion can give a site a gradient or an asymmetry that the structure's symmetry forbids. Where it makes a site's atoms differ, the largest is given. Vzz runs from −0.54 to −0.14 at Cu and from +2.26 to +3.65 at Rh. An NQR line leaves out the hyperfine field of that order, which would split it."]}, "run_times": {"this_property": ["r²SCAN single point with electric field gradients, 2 runs (16 atoms, spin-polarised): 27 s (484 k-points) and 50 s (1,152 k-points) on 16 vCPUs (AMD EPYC).", "r²SCAN single point (16 atoms, 1,152 k-points, spin-polarised): 68 s on 16 vCPUs (AMD EPYC).", "Together these used 39 vCPU-minutes."]}}